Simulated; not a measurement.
{"formula": "Sc6Co2In", "space_group": "Immm", "property": "magnetic moments under pressure", "method": {"name": "r²SCAN, from cells of slightly less and more volume with the shape and atoms relaxed, at 0 K", "program": "dft", "known_error": "In our tests of r²SCAN on three strongly magnetic metals, the net moment's fall with pressure was within 12% of the measured one in two of them, but three times too small in YFe₂, and in 29 crystals whose d ln m/d ln V was 1 or more, another meta-GGA found no magnetic order in half, and typically differed by a factor of two in the rest."}, "notes": ["The remaining notes are on the crystal's structure and ground state.", "r²SCAN puts the magnetic metals Cr, Fe and Co too low in energy beside many of their compounds, so one that has been made can seem unstable, most of all where that element is among its competing phases.", "r²SCAN can give a metal moments that are too large, or that the real one lacks, and can choose the wrong order."], "structure": {"cell": {"a": 8.879, "b": 8.88, "c": 9.284}, "sites": [["Sc", "8l", 0, 0.2029, 0.1874], ["Sc", "8m", 0.2815, 0, 0.2339], ["Sc", "8n", 0.309, 0.2864, 0], ["Co", "4e", 0.1254, 0, 0], ["Co", "4i", 0, 0, 0.3835], ["In", "2b", 0, 0.5, 0.5], ["In", "2d", 0.5, 0, 0.5]], "relaxed_in": "r²SCAN", "starting_structure": "a calculated one from the Materials Project"}, "values": {"log_moment_slope_with_log_volume": 6.07, "hydrostatic_bulk_modulus_GPa": 73.6}, "ground_state": {"method": "r²SCAN", "program": "dft", "energy_above_hull_meV_per_atom": 18, "magnetic_order": "ferrimagnetic"}, "notes_on_the_results": {"notes": ["With 2% less and more volume (steps of 0.02 in ln V), and the shape and atoms relaxed, in the same magnetic order, the pressure changes by +1.53 and −1.41 GPa, which is a bulk modulus of 73.6 GPa. Each 1% of volume changes a by 0.36%, b by 0.35% and c by 0.28%.", "The integral of the spin density's size, which is 0.33 μB per atom, changes by −12.75% when squeezed and by +11.54% when stretched, so d ln m/d ln V is 6.07. The net moment changes by −0.002 and −0.004 μB per formula unit."]}, "run_times": {"this_property": ["r²SCAN relaxation in a fixed cell, 6 runs (18 atoms, 256 k-points, spin-polarised): from 51 s (2 steps) to 2.8 min (4 steps) on 16 vCPUs, summing to 11 min."]}}